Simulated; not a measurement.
{"film": "NiSi", "face": "NiSi(111)", "precursor": "NiCl2", "co_reactants": ["SiH3N(CH3)2"], "about": "A calculated cycle of thermal atomic layer deposition (ALD), in growth on one face of the film itself, so it says nothing of nucleation on another material. Its values are calculated, and use a measurement only where they say so. The precursor and the process may never have been tried, and volatility wasn't calculated. * marks an adsorbed species, (g) a gas and (s) a solid. Formulas show which atoms are joined, and no multiple bonds.", "caveat": "In rev-vdW-DF2's tests of this slab with Cl, CO and an adatom, a finer k-mesh than the energies' moved an energy of adsorption by up to 0.01 eV (0.8%), a wider cell (where the site was the same) by 0.009 eV (0.7%), and more held layers by 0.03 eV (2.3%), where the percentages are of those energies' mean size.", "series": ["Thermal ALD on NiSi(111) with SiH3N(CH3)2, in which the metal's precursor changes", "Thermal ALD on NiSi(111) from NiCl2, in which the co-reactant changes", "Thermal ALD from NiCl2 and SiH3N(CH3)2, in which the film or its face changes"], "conditions": "NiCl2 at 10 Pa for 2 s, then SiH3N(CH3)2 at 100 Pa for 10 s, each followed by 5 s in vacuum. Single NiCl2 units are in equilibrium with larger molecules, which are taken to land as such units with no barrier.", "method": {"slab": "The slab was cut from the crystal at rev-vdW-DF2's lattice (a = 5.156, b = 3.364, c = 5.600 Å), and is 8.2 Å thick, with its lowest 57% of atoms held and Ni and Si outermost. In rev-vdW-DF2 it had the lowest surface energy, by only 1 to 3%, of 39 endings of 9 low-index faces that aren't polar, each in its smallest cell, at chemical potentials midway between those of the film's equilibria with its two neighbouring solids.", "dft": "Plane-wave PAW DFT in our DFT code. Each adsorbed fragment and each step was calculated alone on a slab about 11 to 14 Å wide. Learned potentials proposed poses and paths, and rev-vdW-DF2 gave the structures and the adsorbates' harmonic vibrations. r²SCAN+rVV10, optB88-vdW and RPBE are single points on those. optB88-vdW is close kin to rev-vdW-DF2, so their agreement shows little. RPBE has no dispersion, and can leave a molecule unbound on those structures, which acts as a false barrier to its landing, so its kinetics means little for bulky precursors.", "network": "The steps were listed by rule: the loss of each ligand, the scissions of small fragments, chosen transfers of H and of ligands, and the ways to volatile products. A step outside that list may be faster. A metal complex or silane that any of our cycles doses is taken only in the pose in which it lands, even where a step makes it on the face. Some have a form that is lower by 0.2 to about 2 eV, so such a step can be far too slow. A larger ligand breaks down only by the one or two routes that a rough search with the learned potential PET-MAD found easiest, and takes H in one order. That choice matters: for one Ru precursor, adding other cycles' carbon fragments cut the growth 7 to 600 times, and the precursor's own deposition thousands of times.", "rates": "Harmonic transition-state theory, on the adsorbates' own modes less a saddle's lowest, with those under 50 cm⁻¹ raised to that, and ideal gases with their full entropy. There's no tunnelling, and equivalent paths count once. Diffusion and a molecule's landing in its adsorbed state are assumed to have no barrier. An atom joins or leaves a solid, with no barrier, as a bare adatom. On a flat face a lone one usually lies well above the solid, so the last ligand may leave more easily at a real step or island. A metal atom can also do so with one of the face's O, as at a kink, and in a further run with one halogen. Either can give etching, which may or may not be real. Where DFT's layers of a compound film's own elements, or of Al or Zn, gather into islands, atoms also pass straight between those and the solids, which can speed etching as well as growth, though a step's values are a lone adatom's. Other atoms first have to leave theirs.", "simulation": "Our own mean-field rate equations, with 15 sites a nm² and nothing fitted to measurements, ran from the clean face for up to 100 cycles. Residues can go on building up for thousands, so even a growth that isn't marked as still changing may later fall, or stop. By-products never return, one with a metal, Si or B but no C or H leaves no faster than its vapour pressure in that functional allows (where it isn't also a reactant, and the calculated solids and 100 Pa of O2 can make it up; RPBE's is often many powers of ten above the others', and can give false etching), and the face keeps its structure. In a cycle, residues stay on top and block the face, and a solid that their chemical potentials favour is only noted. The precursor was also run by itself, on the steps that all its cycles on this face share, and once more with its metal's carbides, nitrides, oxides and phosphides free to grow and one atomic layer of the film within reach. Any carbon of its own can also become graphite, with no barrier, in a third such run, and in no other. In those three its own O, and its N except on a nitride, are crowded as its other fragments are. No other solid has a surface of its own, so the model can miss the growth of an oxide that ends a real window. The cycles ended sooner only where they repeated exactly, or were very slow to integrate. Any others are marked as still changing if their deposit varied by over 5% plus 0.005 atoms a nm² in the last 30, unless they swing. A swing's mean can depend on the time steps. The metal and each calculated compound of the film's two elements can grow, with no barrier to nucleation or to mixing, though a bare metal atom reaches a compound only through its pure solid, and one atomic layer of the earlier film can react in each cycle, or in the whole of a reactant's run by itself. Many windows rest on that depth. Si or B that nothing takes up stays adsorbed, so its dose limits itself by assumption. Bare foreign adatoms that are under 1e-20 a site name no solid, unless the face also holds islands of them, or bare carbon chains.", "crowding": "A fragment's binding weakens as in DFT's layers of it, or of one with the same two or more atoms other than H, and steeply beyond the densest, which a small cell can make too sharp for a large ligand. Any other, and NH3, is raised by the layer's spreading pressure times its van der Waals footprint, and if it's volatile by at most its binding. Any attraction in DFT's layers is left out, unless single atoms gather into islands. A gas with a calculated vapour pressure counts as volatile above 1e-4 Pa, a sharp switch that can itself start or stop the growth. Only this cycle's own layers lend their curves, so another cycle on this face may crowd the same fragment differently. A molecule that may lie on top of the layer takes almost no room, so one that evaporates slowly can pile up past a layer. A metal complex's saddle is raised as its reactants are, and any other by the mean of its two sides. There are no hydrogen bonds between unlike species, so NH3 and H2O are hindered too much. In 5678 of our rev-vdW-DF2 calculations of a fragment or a saddle in a layer of another, made after this rule was chosen, the mean rise was 0.52 eV, and 0.80 eV by this rule, whose mean error was 0.50 eV (77% of the rises' mean size). 40% of those layers were of O, CO, Cl or F, and 75% on pure metals. A full layer can jam, since a step's products need their whole size in it, which can give a false lack of growth. Growth can be very sensitive to those sizes: making one residue 7% smaller cut one cycle's a hundredfold, and giving fragments that differ only in H their own sizes, in place of one, moved some onsets by over 200 K, in several functionals alike. The model also assumes that H crowds only H, that bare metal atoms crowd only each other, that a co-reactant's own O, N, halogen, Si, B, Al or Zn species crowd only each other (but for O beside a halide or oxide precursor), and that all the rest crowd each other. In DFT's layers those groups do crowd each other. The assumption stands in for a real layer's defects and for reactions on top of it, so the groups' amounts can add up to more than a real face holds. One further run has a single group. Where a layer was calculated in two cells, and its lone fragment binds more strongly in the wider one than in the narrower, that gain is left out, as is any smaller repulsion."}, "checks_against_measurements": ["This model missed our pass mark against published processes (70% of each outcome right, and temperatures within 50 K, better than guessing their median and 75% in order). So did an earlier version, whose cases guided its changes. It ran at its own doses, on flat faces, and is fitted to no case, but wasn't built blind to any. Growth counted, self-limited or not, at any temperature that the paper tried, unless one foreign solid stayed favoured. The figures are rev-vdW-DF2's. Its new cases are too few for a pass. Of 6 processes that grew the metal, it grew it in 3, but all of those are just old cases with one more dose. In 6 that grew an oxide or a nitride, it grew no metal, but nothing else either. For 7 precursors, its temperatures of decomposition were a mean 219 K from the published ones (42% of the absolute temperature; +162 K with its sign), or 120 K (23%; +40 K) if their carbon can become graphite, against 85 K for guessing their median. Many of the published ones are only upper bounds, and one is disputed. On the old cases, which are no test of the changes, it grew the metal in 19 of the 24 that did (RPBE in 4, and rev-vdW-DF2 in 2 if every adsorbate crowds every other), and wrongly in 3 of the 11 that didn't. It was off by 78 K (16%; +58 K) in 18 lowest reported temperatures of growth, against 47 K for guessing, and by 267 K (50%; +255 K) in 8 of decomposition, or 126 K (24%; +37 K) with graphite, against 86 K. Temperatures outside 50 to 650 °C count as those ends, and without graphite 9 of the 15 precursors didn't decompose below 650 °C. Most of the processes that grew the metal burn the ligands of Ru, Rh or Ir, and none confirms the model's growth from a chloride, or of a silicide or an aluminide.", "Against the tabulated enthalpies of 26 whole reactions of 12 precursors (halides, carbonyls and RuO₄), for each molecule of precursor, the mean absolute error was 1.57 eV (47% of the mean size) in rev-vdW-DF2, 1.59 (47%) in r²SCAN+rVV10, 1.94 (57%) in optB88-vdW and 1.76 (52%) in RPBE. Every one was too far uphill in every method, so the methods' spread doesn't show this error. VASP repeated three of them in all but RPBE, and was a further 0.05 to 0.36 eV uphill (2% to 13% of the error). In rev-vdW-DF2, 93 differences between them of over 0.3 eV (5.1 on average) were 15% off, and 95% had the right sign. So rev-vdW-DF2 missed our pass mark (0.5 eV and 15%). For 3 that burn two precursors' ligands, the mean absolute error was 5.53 eV (8.9% of the mean size) in rev-vdW-DF2, 4.46 (7.1%) in r²SCAN+rVV10, 5.67 (9.1%) in optB88-vdW and 4.88 (7.8%) in RPBE. So rev-vdW-DF2 missed our pass mark (the same).", "Against 15 barriers of small molecules on Ru, Rh, Ir and NiAl, derived from measurements (three are those of functionals that match molecular beams, one of them RPBE), the mean absolute error was 0.41 eV (46% of the mean size) in rev-vdW-DF2, 0.50 (55%) in r²SCAN+rVV10, 0.35 (39%) in optB88-vdW and 0.16 (18%) in RPBE. On average rev-vdW-DF2 put the 7 from the gas 0.56 eV (77%) too low, the 5 splittings on the surface 0.29 eV (31%) too low and the 3 recombinations 0.28 eV (22%) too high. In rev-vdW-DF2, 29 differences between them of over 0.2 eV (0.87 on average) were 58% off, and 86% had the right sign. So rev-vdW-DF2 missed our pass mark (0.2 eV and 25%, with differences under 50% off and 85% right in sign). RPBE met it. Trends between faces are barely tested. No measured case had a halogen, a precursor or a large ligand, or was on Mo or a silicide.", "Against 9 binding energies of H, O and small molecules on Ru, Rh and Ir, derived from measurements, the mean absolute error was 0.33 eV (29% of the mean size) in rev-vdW-DF2, 0.49 (43%) in r²SCAN+rVV10, 0.33 (29%) in optB88-vdW and 0.29 (25%) in RPBE. In rev-vdW-DF2, all of them were too strong. RPBE's error is mostly that of NH₃ and two alkanes, which it binds too weakly or not at all. In rev-vdW-DF2, 7 differences between them of over 0.2 eV (0.61 on average) were 25% off, and 100% had the right sign. So rev-vdW-DF2 missed our pass mark (0.2 eV and 25%, with differences under 50% off and 85% right in sign). Trends between faces are barely tested. No measured case had a halogen, a precursor or a large ligand, or was on Mo or a compound."], "this_network": {"fragments": 69, "steps": {"with a saddle": 110, "with an estimated top": 1, "dropped, since a fragment of theirs falls apart by itself": 1}, "layers": 17}, "how_steps_are_given": "Each functional's list is the reaction energy and the barrier (electronic, in eV), and log10 of the rate constant per second at 200, 300 and 400 °C. All are for the bare face, and count from reactants that lie apart, so crowding changes them. A rate is the constant times each reactant's coverage, and a landing's is for one site at its dose's pressure. The bonds and the prefactor are rev-vdW-DF2's, and the prefactor goes with the electronic barrier at 300 °C. The lists of fastest steps rank only scissions, chosen transfers and desorption, and not additions or most other reverse steps, which may be faster.", "cycle": {"simulation": "rev-vdW-DF2's at 175 °C", "outcome": "self-limited growth, off the film's composition, with solid C favoured; a dose converts or removes nearly all of the main solid within reach, so the amounts may depend on that assumed depth", "its last cycle's balance for each Ni atom, to two figures, without traces but with side reactions, which an endless supply of gas can make huge": "0.47 [NiCl2]2(g) + 0.064 NiCl2(g) + 2.8 SiH3N(CH3)2(g) → NiSi2(s) + 0.12 SiCl4(g) + 0.17 HN(CH3)2(g) + 2.6 CH3NCH2(g) + 0.64 SiCl2(g) + 5.3 H2(g) + 0.18 HCl(g)", "route": "One closed route along that cycle's net flows, for one unit of NiSi2. Others run beside it, so its net reaction needn't be the balance.", "net": {"reaction": "1/2 [NiCl2]2(g) + 3 SiH3N(CH3)2(g) → NiSi2(s) + 3 CH3NCH2(g) + SiCl2(g) + 6 H2(g)", "electronic energy, and free energy at 200, 300 and 400 °C with each gas at 1 bar, in eV": {"rev-vdW-DF2": [1.93, -2.51, -3.27, -4.05], "r²SCAN+rVV10": [3.04, -1.39, -2.16, -2.94], "optB88-vdW": [2.3, -2.14, -2.91, -3.69], "RPBE": [1.9, -2.54, -3.31, -4.09]}, "agreement": "The functionals agree on the sign at 300 °C, where they differ by up to 1.15 eV, or 39% of its mean size.", "by_other_methods": {"about": "Enthalpy at 298 K, partly from measurement. The gases and the solid's free atoms are in each method, in Gaussians, with rev-vdW-DF2's vibrations. The atoms condense by their elements' measured enthalpies of sublimation (CRC Handbook, 2000), and a compound forms from its elements in rev-vdW-DF2. It has no spin–orbit coupling, whose lowering of a heavy atom would put deposition further downhill. No rate or simulation uses it. Against the tabulated enthalpies of 12 reductions of gaseous halides and oxides by H₂, the mean absolute error was 0.46 eV (20% of the mean size) in ωB97M-V, 0.55 (23%) in ωB97M(2) and 0.35 (15%) in CCSD(T). So ωB97M-V missed our pass mark (0.5 eV and 15%). On the 26 reactions by which the slabs' methods were checked, the mean absolute error was 0.72 eV (21% of the mean size) in ωB97M-V, 0.85 (25%) in ωB97M(2) and 0.32 (9.4%) in CCSD(T). On the 3 that burn ligands, the mean absolute error was 1.68 eV (2.7% of the mean size) in ωB97M-V, 1.68 (2.7%) in ωB97M(2) and 0.32 (2.1%) in CCSD(T) (on the 1 that gave a value). No scored case had Rh or Ir. The double hybrid ωB97M(2) can break down on Ni and Co complexes: it gives 4.0 eV for Ni(CO)4 → Ni + 4 CO, over twice CCSD(T)'s 1.9. No scored case had Co.", "enthalpy_at_25_°C_eV": {"ωB97M-V": 2.21, "ωB97M(2)": 2.43}}}, "doses": [{"dose": "NiCl2", "sum": "1/2 [NiCl2]2(g) + 3/2 Si* → 1/2 Ni2Si(s) + SiCl2(g)", "steps": [{"step": "[NiCl2]2(g) → 2 NiCl2*", "times": "1/2", "rev-vdW-DF2": [-7.21, 0.0, 3.5, 2.4, 1.1], "r²SCAN+rVV10": [0.0], "optB88-vdW": [-7.01, 0.0, 3.4, 2.2, 0.9], "RPBE": [-5.23, 0.0, 0.0, -1.1, -2.0]}, {"step": "NiCl2* + Si* → NiCl* + SiCl*", "rev-vdW-DF2": [-0.37, 0.55, 7.1, 8.1, 8.8], "r²SCAN+rVV10": [-0.35, 0.68, 5.6, 6.9, 7.8], "optB88-vdW": [-0.39, 0.5, 7.5, 8.5, 9.1], "RPBE": [-0.55, 0.49, 7.7, 8.6, 9.2], "bonds_at_the_saddle": "Ni–Cl 2.59 Å, Cl–Si 2.42 Å", "log10_prefactor": 12.9}, {"step": "NiCl* → Ni* + Cl*", "rev-vdW-DF2": [-0.16, 0.71, 5.0, 6.3, 7.2], "r²SCAN+rVV10": [-0.16, 0.83, 3.7, 5.3, 6.3], "optB88-vdW": [-0.19, 0.61, 6.0, 7.2, 8.0], "RPBE": [-0.22, 0.57, 6.5, 7.5, 8.3], "bonds_at_the_saddle": "Ni–Cl 3.47 Å", "log10_prefactor": 12.6}, {"step": "SiCl* + Cl* → SiCl2*", "rev-vdW-DF2": [0.84, 1.19, -0.3, 1.9, 3.4], "r²SCAN+rVV10": [1.06, -2.5, 0.1, 1.9], "optB88-vdW": [0.74, 1.2, -0.4, 1.8, 3.4], "RPBE": [0.78, 1.32, -1.7, 0.7, 2.4], "bonds_at_the_saddle": "Cl–Si 2.42 Å", "log10_prefactor": 12.3}, {"step": "SiCl2* → SiCl2(g)", "rev-vdW-DF2": [2.4, 2.4, -7.6, -3.3, -0.4], "r²SCAN+rVV10": [2.8, 2.8, -11.8, -6.9, -3.4], "optB88-vdW": [2.39, 2.39, -7.5, -3.3, -0.3], "RPBE": [1.79, 1.79, -1.1, 2.0, 4.2], "log10_prefactor": 17.7}, {"step": "Ni* → Ni(s)", "reaction_energy_eV": {"rev-vdW-DF2": 0.51, "r²SCAN+rVV10": 0.51, "optB88-vdW": 0.49, "RPBE": 0.59}}, {"step": "1/2 Ni(s) + Si* → 1/2 NiSi2(s)", "times": "2", "reaction_energy_eV": {"rev-vdW-DF2": -0.02, "r²SCAN+rVV10": 0.07, "optB88-vdW": -0.04, "RPBE": 0.0}}, {"step": "NiSi2(s) → NiSi(s) + Si*", "reaction_energy_eV": {"rev-vdW-DF2": -0.47, "r²SCAN+rVV10": -0.5, "optB88-vdW": -0.44, "RPBE": -0.46}}, {"step": "2 NiSi(s) → Ni2Si(s) + Si*", "times": "1/2", "reaction_energy_eV": {"rev-vdW-DF2": -0.1, "r²SCAN+rVV10": -0.28, "optB88-vdW": -0.04, "RPBE": -0.16}}]}, {"dose": "SiH3N(CH3)2", "sum": "1/2 Ni2Si(s) + 3 SiH3N(CH3)2(g) → NiSi2(s) + 3 CH3NCH2(g) + 6 H2(g) + 3/2 Si*", "steps": [{"step": "SiH3N(CH3)2(g) → SiH3N(CH3)2*", "times": "3", "rev-vdW-DF2": [-1.21, 0.0, 5.0, 4.9, 4.9], "r²SCAN+rVV10": [0.0, 5.0, 4.9, 4.9], "optB88-vdW": [-1.24, 0.0, 5.0, 4.9, 4.9], "RPBE": [-0.09, 0.0, -0.3, -0.1, 0.0]}, {"step": "SiH3N(CH3)2* → N(CH3)2* + SiH3*", "times": "3", "rev-vdW-DF2": [-0.63, 0.0, 13.0, 13.1, 13.1], "r²SCAN+rVV10": [-0.68, 0.0, 13.0, 13.1, 13.1], "optB88-vdW": [-0.67, 0.0, 13.0, 13.1, 13.1], "RPBE": [-0.93, 0.0, 13.0, 13.1, 13.1], "bonds_at_the_saddle": "N–Si 2.69 Å", "log10_prefactor": 13.1}, {"step": "N(CH3)2* → CH3NCH2* + H*", "times": "3", "rev-vdW-DF2": [-0.59, 0.92, 3.7, 5.2, 6.2], "r²SCAN+rVV10": [-0.76, 0.93, 3.5, 5.0, 6.1], "optB88-vdW": [-0.54, 0.95, 3.4, 4.9, 6.0], "RPBE": [-0.34, 1.03, 2.4, 4.1, 5.4], "bonds_at_the_saddle": "C–H 1.77 Å", "log10_prefactor": 13.2}, {"step": "CH3NCH2* → CH3NCH2(g)", "times": "3", "rev-vdW-DF2": [2.44, 2.44, -6.7, -2.4, 0.6], "r²SCAN+rVV10": [2.75, 2.75, -10.1, -5.2, -1.7], "optB88-vdW": [2.41, 2.41, -6.5, -2.2, 0.8], "RPBE": [1.48, 1.48, 3.5, 6.0, 7.8], "log10_prefactor": 19.0}, {"step": "SiH3* → SiH2* + H*", "times": "3", "rev-vdW-DF2": [-0.44, 0.41, 8.4, 9.1, 9.5], "r²SCAN+rVV10": [-0.56, 0.31, 9.4, 9.9, 10.3], "optB88-vdW": [-0.39, 0.54, 7.0, 7.9, 8.6], "RPBE": [-0.4, 0.5, 7.4, 8.2, 8.8], "bonds_at_the_saddle": "Si–H 2.18 Å", "log10_prefactor": 12.6}, {"step": "SiH2* → SiH* + H*", "times": "3", "rev-vdW-DF2": [-0.92, 0.3, 9.6, 10.0, 10.4], "r²SCAN+rVV10": [-1.16, 0.25, 10.1, 10.5, 10.8], "optB88-vdW": [-0.81, 0.41, 8.3, 9.0, 9.5], "RPBE": [-0.87, 0.34, 9.1, 9.6, 10.0], "bonds_at_the_saddle": "Si–H 1.81 Å", "log10_prefactor": 12.7}, {"step": "SiH* → Si* + H*", "times": "3", "rev-vdW-DF2": [-0.28, 0.56, 7.5, 8.5, 9.2], "r²SCAN+rVV10": [-0.32, 0.56, 7.5, 8.5, 9.2], "optB88-vdW": [-0.27, 0.62, 6.9, 8.0, 8.8], "RPBE": [-0.26, 0.6, 7.1, 8.2, 8.9], "bonds_at_the_saddle": "Si–H 2.02 Å", "log10_prefactor": 13.5}, {"step": "1/3 Ni2Si(s) + Si* → 2/3 NiSi2(s)", "times": "3/2", "reaction_energy_eV": {"rev-vdW-DF2": 0.34, "r²SCAN+rVV10": 0.43, "optB88-vdW": 0.31, "RPBE": 0.36}}, {"step": "2 H* → H2*", "times": "6", "rev-vdW-DF2": [1.15, 1.33, -0.4, 2.0, 3.7], "r²SCAN+rVV10": [1.43, 1.52, -2.3, 0.4, 2.3], "optB88-vdW": [1.15, 1.39, -1.0, 1.5, 3.2], "RPBE": [1.08, 1.35, -0.6, 1.8, 3.5], "bonds_at_the_saddle": "H–H 0.88 Å", "log10_prefactor": 13.7}, {"step": "H2* → H2(g)", "times": "6", "rev-vdW-DF2": [0.07, 0.07, 10.9, 10.9, 10.8], "r²SCAN+rVV10": [0.06, 0.06, 11.0, 11.0, 10.9], "optB88-vdW": [0.08, 0.08, 10.7, 10.7, 10.7], "RPBE": [-0.02, 0.0, 11.8, 11.6, 11.4], "log10_prefactor": 11.5}]}]}, "competing_reactions": {"fastest_steps_of_each_reactant_and_ligand": {"NiCl2*": [{"step": "NiCl2* → NiCl* + Cl*, with no saddle by assumption", "note": "Many starts of NiCl2* fell apart as they relaxed on the learned potential PET-MAD, so the simulation lets it split and rejoin with no saddle, beside any path that has one. DFT didn't test that.", "reaction_energy_eV": {"rev-vdW-DF2": -0.75, "r²SCAN+rVV10": -0.78, "optB88-vdW": -0.76, "RPBE": -0.87}}, {"step": "NiCl2* → NiCl* + Cl*", "rev-vdW-DF2": [-0.75, 0.2, 10.4, 10.8, 11.1], "r²SCAN+rVV10": [-0.78, 0.25, 9.9, 10.4, 10.7], "optB88-vdW": [-0.76, 0.21, 10.3, 10.7, 11.0], "RPBE": [-0.87, 0.18, 10.6, 11.0, 11.2], "bonds_at_the_saddle": "Ni–Cl 2.62 Å", "log10_prefactor": 12.6}, {"step": "NiCl2* + SiH3* → NiCl* + SiH3Cl*", "note": "In DFT further bonds parted beyond its top.", "rev-vdW-DF2": [7.3, 8.5, 9.1], "r²SCAN+rVV10": [0.74, 0.74, 5.6, 7.1, 8.2], "optB88-vdW": [0.54, 0.54, 7.8, 8.6, 9.0], "RPBE": [0.4, 0.44, 7.6, 8.3, 8.8], "bonds_at_the_saddle": "Ni–Cl 2.27 Å, Cl–Si 2.77 Å", "log10_prefactor": 13.6}, {"step": "NiCl2* → NiCl2(g)", "rev-vdW-DF2": [4.15, 4.15, -26.4, -18.8, -13.5], "r²SCAN+rVV10": [4.05, 4.05, -25.4, -18.0, -12.8], "optB88-vdW": [4.03, 4.03, -25.1, -17.8, -12.7], "RPBE": [2.95, 2.95, -13.6, -8.3, -4.6], "log10_prefactor": 17.6}], "SiH3N(CH3)2*": [{"step": "SiH3N(CH3)2* → N(CH3)2* + SiH3*", "values": "as above"}, {"step": "SiH3N(CH3)2* → SiH2N(CH3)2* + H*", "rev-vdW-DF2": [-1.13, 0.08, 11.5, 11.6, 11.7], "r²SCAN+rVV10": [-1.3, 0.06, 11.7, 11.7, 11.8], "optB88-vdW": [-1.07, 0.13, 11.0, 11.2, 11.3], "RPBE": [-1.14, 0.12, 11.1, 11.3, 11.4], "bonds_at_the_saddle": "Si–H 1.51 Å", "log10_prefactor": 12.3}, {"step": "SiH3N(CH3)2* → SiH3N(CH3)2(g)", "rev-vdW-DF2": [1.21, 1.21, 6.2, 8.2, 9.6], "r²SCAN+rVV10": [4.3, 6.6, 8.3], "optB88-vdW": [1.24, 1.24, 6.0, 8.0, 9.5], "RPBE": [0.09, 0.09, 13.0, 13.1, 13.1], "log10_prefactor": 18.9}]}, "the_precursor_alone": {"about": "One dose and purge of the precursor on the clean face at 400 °C, in rev-vdW-DF2's simulation.", "gases_given_off_less_taken_up_per_nm2": {"NiCl2(g)": -32, "Cl2(g)": 17, "SiCl4(g)": 6.2, "[NiCl2]2(g)": -0.13, "SiCl2(g)": 0.024}, "left_on_each_nm2": {"Ni*": 7.8, "NiCl2*": 0.92}, "doubt": "For its gases to leave at 400 °C, the model's crowding has to weaken their binding: Cl2's by at least 2.6 eV. On a real face they may stay, or react in another way.", "one_of_its_routes": "NiCl2(g) → Ni* + Cl2(g)", "steps": [{"step": "NiCl2(g) → NiCl2*", "rev-vdW-DF2": [-4.15, 0.0, 3.4, 3.8, 3.8], "r²SCAN+rVV10": [-4.05, 0.0, 3.2, 3.8, 3.8], "optB88-vdW": [-4.03, 0.0, 3.5, 3.8, 3.8], "RPBE": [-2.95, 0.0, 3.9, 3.8, 3.8]}, {"step": "NiCl2* → NiCl* + Cl*, with no saddle by assumption", "values": "as above"}, {"step": "NiCl* → Ni* + Cl*", "values": "as above"}, {"step": "2 Cl* → Cl2(g)", "note": "No minimum was found for Cl2*, whose pieces stand for it.", "rev-vdW-DF2": [4.84, 4.84, -35.6, -26.7, -20.6], "r²SCAN+rVV10": [5.34, 5.34, -40.9, -31.1, -24.3], "optB88-vdW": [4.91, 4.91, -36.3, -27.3, -21.0], "RPBE": [4.3, 4.3, -29.9, -22.0, -16.5], "log10_prefactor": 15.8}]}, "by_thermodynamics": {"about": "Each reactant's most favourable overall reaction by itself or with the film, whatever its rate, among the calculated solids and this network's gases, by rev-vdW-DF2's free energy at 300 °C.", "NiCl2": {"reaction": "2 NiSi(s) + NiCl2(g) → 3/2 Ni2Si(s) + 1/2 SiCl4(g)", "electronic energy, and free energy at 200, 300 and 400 °C with each gas at 1 bar, in eV": {"rev-vdW-DF2": [-3.32, -2.82, -2.72, -2.62], "r²SCAN+rVV10": [-3.12, -2.62, -2.52, -2.42], "optB88-vdW": [-3.21, -2.71, -2.61, -2.51], "RPBE": [-2.79, -2.29, -2.2, -2.1]}, "agreement": "The functionals agree on the sign at 300 °C, where they differ by up to 0.52 eV, or 21% of its mean size."}, "SiH3N(CH3)2": {"reaction": "7/2 NiSi(s) + SiH3N(CH3)2(g) → 7/4 Ni2Si(s) + 1/4 Si3N4(s) + 2 SiC(s) + 9/2 H2(g)", "electronic energy, and free energy at 200, 300 and 400 °C with each gas at 1 bar, in eV": {"rev-vdW-DF2": [-1.51, -3.78, -4.11, -4.44], "r²SCAN+rVV10": [-1.75, -4.02, -4.35, -4.69], "optB88-vdW": [-1.69, -3.96, -4.29, -4.62], "RPBE": [-0.45, -2.72, -3.05, -3.38]}, "agreement": "The functionals agree on the sign at 300 °C, where they differ by up to 1.30 eV, or 33% of its mean size."}}, "decomposition_in_the_gas": {"method": "Single points in Gaussian bases in our DFT code, on PBE0-D3(BJ) structures, for the single steps that a search with the learned potential OrbMol-v2 found likeliest. Saddles have transition-state theory's rates, and bonds that break without one a ceiling, from rejoining at every collision. The rates are for 10 Pa of the vapour in 100 Pa of N2, and are forward ones alone, so less is lost where the products rejoin. Surfaces, chains and routes of several steps aren't counted, and can be far faster. Against 5 measured rates of silanes' and aluminium alkyls' eliminations at high pressure, the rates were off by a mean factor of 18.1 in ωB97M-V, 19.8 in PBE0-D3(BJ) and 86.0 in r²SCAN-D4. As free-energy barriers, in ωB97M-V, 8 differences between them of over 0.2 eV (0.68 on average) were 29% off, and 100% had the right sign. So ωB97M-V missed our pass mark (tenfold, with differences under 50% off and 85% right in sign). No transition metal's rate was checked, nor the slowing at low pressure. These rates aren't in the simulation.", "NiCl2": {"fastest_at_400_°C": "NiCl2 → NiCl + Cl", "doubts": ["These are the rates of the route through single NiCl2 alone, and neither the vapour's rate nor a ceiling on it: at 300 °C it's mostly oligomers, which may decompose far faster by themselves."], "log10 of the calculated channels' forward rate per second at 200, 300 and 400 °C": {"ωB97M-V": [-29.8, -21.9, -16.8], "PBE0-D3(BJ)": [-31.4, -23.2, -17.9], "r²SCAN-D4": [-35.1, -26.2, -20.6], "ωB97M(2)": [-28.6, -20.9, -16.0], "CCSD(T)": [-32.5, -24.1, -18.7]}, "notes_on_the_results": {"doubts": ["The splitting of Ni2Cl4 isn't counted as decomposition. In ωB97M-V, under 0.1% of the formula units in 10 Pa are single NiCl2 at 100 °C, and 96.7% at 400 °C. The total lacks their reactions with each other, and the oligomers' own channels."]}}, "SiH3N(CH3)2": {"fastest_at_400_°C": "SiH3N(CH3)2 → SiHN(CH3)2 + H2", "log10 of the calculated channels' forward rate per second at 200, 300 and 400 °C": {"ωB97M-V": [-14.8, -9.8, -6.3], "PBE0-D3(BJ)": [-13.4, -8.7, -5.3], "r²SCAN-D4": [-12.9, -8.3, -4.9], "ωB97M(2)": [-15.8, -10.6, -7.0], "CCSD(T)": [-15.0, -10.0, -6.5]}}}}, "simulated_growth": {"about": "Simulated every 25 °C. Growth is the metal's atoms a nm² in the last cycle, and counts from 0.15. It's unlimited, as in chemical vapour deposition, if it's over 30 or if a dose of the precursor by itself still deposits over a quarter as much after 200 to 1,900 s of it, on the shared steps, which lack any traps or routes that this cycle's add. That deposit may then still be changing, by tenfold or more. What one reactant deposits otherwise is named at about that share, and etching is a net loss of the metal. Such rates assume an endless supply of gas. Self-limited growth needn't be saturated, since the cycle may clear the residues that stop a reactant by itself. A window is where growth is self-limited, the metal's share of the deposit is within 9 at.% of the film's, the precursor doesn't go on depositing with its residues, and no foreign solid is named. One is named only if it's favoured at the end of every dose (in unlimited growth, of the precursor's), among the elements and the incomplete set of compounds, nearly all binary, that were calculated. The face also has to hold over one atom a nm² of each of its foreign elements, even if only in whole ligands, so a solid may be favoured within a window too. Of several, the one that gains most for each of its atoms is named, though another may be more stable. All four functionals put every checked deposition from a halide, a carbonyl or RuO4 too far uphill, by about half of its enthalpy's mean size, so a lack of growth, or etching, may be false even where they agree.", "doubt": "At 475 to 550 °C in RPBE the deposit's ratio of Si to Ni is over an eighth off 1, so some or all of it is another silicide or the metal, though it counts as NiSi. For this halide the functionals may err downhill. rev-vdW-DF2's enthalpy of NiCl2(g) → Ni(s) + Cl2(g) at 25 °C is 0.29 eV, 63% under CCSD(T)'s 0.78 (which uses the metal's measured sublimation), and optB88-vdW's is near it. So their growth, above all by the precursor alone, may be false or begin too cold. Any metal from the precursor by itself grows at this compound face's rates, though it would soon cover the face, so such growth may be false. In rev-vdW-DF2 NiCl2's dose is over 10,000 times its vapour pressure at 50 to 275 °C, so it would probably just condense there. The model doesn't let it, so any growth there may be false. Growth counts as self-limited at 250 °C in optB88-vdW, though it's unlimited at a lower temperature. Only thresholds tell the two apart, so it may still rise in step with the dose. In rev-vdW-DF2 at 150 to 400 °C a dose converts or removes nearly all of the main solid in the one layer within reach, so with a deeper reach it might go on.", "rev-vdW-DF2": {"outcomes": {"50 to 75 °C": "no growth of NiSi, with solid NiCl2 favoured", "100 °C": "self-limited growth, off the film's composition, with solid NiCl2 favoured", "125 °C": "self-limited growth, off the film's composition, with solid C favoured", "150 to 225 °C": "self-limited growth, off the film's composition, with solid C favoured; a dose converts or removes nearly all of the main solid within reach, so the amounts may depend on that assumed depth", "250 to 650 °C": "unlimited growth, off the film's composition, with solid C favoured; a dose converts or removes nearly all of the main solid within reach, so the amounts may depend on that assumed depth"}, "°C": [100, 150, 200, 250, 300, 350, 400], "Ni in a cycle": [0.49, 8.8, 21, 36, 42, 43, 47], "Si in a cycle": [0, 16, 41, 72, 84, 85, 94], "Ni from the precursor alone": [0.026, 0.023, 0.59, 3.0, 6.7, 11, 16], "still_changing_in_the_last_cycle": "75 °C", "at_75_°C_where_the_cycles_give_no_growth": {"left_on_each_nm2": {"Ni*": 7.8, "NiCl2*": 5.0, "SiCl3*": 1.5}, "most_limiting_step": "NiCl2* + H* → NiCl* + HCl*, in the dose and purge of SiH3N(CH3)2. Its barrier on the bare face is 1.18 eV. Made ten times faster both ways, it raises the growth a few cycles later from 0.056 to 0.21, the most of 15 tried that pile up no residue. Over the last 20 of 200 more cycles the mean growth is 0.21 with that haste, and 0.058 without."}}, "r²SCAN+rVV10": {"outcomes": {"50 to 125 °C": "no growth of NiSi, with solid NiCl2 favoured", "150 °C": "self-limited growth, off the film's composition, with solid NiCl2 favoured", "175 °C": "self-limited growth, off the film's composition, with solid C favoured", "200 °C": "self-limited growth, off the film's composition, with solid C favoured; a dose converts or removes nearly all of the main solid within reach, so the amounts may depend on that assumed depth", "225 °C": "self-limited growth, off the film's composition, with solid SiC favoured; a dose converts or removes nearly all of the main solid within reach, so the amounts may depend on that assumed depth", "250 to 450 °C": "self-limited growth, off the film's composition, with solid C favoured; a dose converts or removes nearly all of the main solid within reach, so the amounts may depend on that assumed depth", "475 to 650 °C": "unlimited growth, off the film's composition, with solid C favoured; a dose converts or removes nearly all of the main solid within reach, so the amounts may depend on that assumed depth"}, "°C": [100, 150, 200, 250, 300, 350, 400], "Ni in a cycle": [0, 0.19, 7.3, 23, 23, 27, 25], "Si in a cycle": [0, 0, 15, 45, 46, 54, 49], "Ni from the precursor alone": [0, 0, 0, -0.012, 0.0057, 0, 0], "at_125_°C_where_the_cycles_give_no_growth": {"left_on_each_nm2": {"Ni*": 7.8, "NiCl2*": 4.6, "SiCl2N(CH3)2*": 1.9}, "most_limiting_step": "NiCl2* + H* → NiCl* + HCl*, in the dose and purge of SiH3N(CH3)2. Its barrier on the bare face is 1.37 eV. Made ten times faster both ways, it raises the growth a few cycles later from 0.048 to 0.13, the most of 14 tried that pile up no residue. Over the last 20 of 200 more cycles the mean growth is 0.14 with that haste, and 0.047 without."}}, "optB88-vdW": {"outcomes": {"50 to 75 °C": "no growth of NiSi, with solid NiCl2 favoured", "100 °C": "self-limited growth, off the film's composition, with solid NiCl2 favoured", "125 to 150 °C": "self-limited growth, off the film's composition, with solid C favoured", "175 °C": "self-limited growth, off the film's composition, with solid Si3N4 favoured", "200 °C": "self-limited growth, off the film's composition, with solid C favoured; a dose converts or removes nearly all of the main solid within reach, so the amounts may depend on that assumed depth", "225 °C": "unlimited growth, off the film's composition, with solid NiCl2 favoured; a dose converts or removes nearly all of the main solid within reach, so the amounts may depend on that assumed depth", "250 °C": "self-limited growth, off the film's composition, with solid C favoured; a dose converts or removes nearly all of the main solid within reach, so the amounts may depend on that assumed depth", "275 °C": "unlimited growth, off the film's composition, with solid NiCl2 favoured; a dose converts or removes nearly all of the main solid within reach, so the amounts may depend on that assumed depth", "300 to 650 °C": "unlimited growth, off the film's composition, with solid C favoured; a dose converts or removes nearly all of the main solid within reach, so the amounts may depend on that assumed depth"}, "°C": [100, 150, 200, 250, 300, 350, 400], "Ni in a cycle": [0.23, 1.3, 22, 30, 32, 31, 41], "Si in a cycle": [0, 0.18, 44, 59, 63, 62, 81], "Ni from the precursor alone": [0, 0.0091, 0.068, 0.3, 0.74, 2.3], "still_changing_in_the_last_cycle": "75 and 175 °C", "at_75_°C_where_the_cycles_give_no_growth": {"left_on_each_nm2": {"Ni*": 6.8, "NiCl2*": 4.9, "SiCl3*": 2.2}, "most_limiting_step": "NiCl2* + H* → NiCl* + HCl*, in the dose and purge of SiH3N(CH3)2. Its barrier on the bare face is 1.21 eV. Made ten times faster both ways, it raises the growth a few cycles later from 0.037 to 0.15, the most of 15 tried that pile up no residue. Over the last 20 of 200 more cycles the mean growth is 0.16 with that haste, and 0.041 without."}}, "RPBE": {"outcomes": {"50 to 150 °C": "no growth of NiSi", "175 to 225 °C": "self-limited growth, off the film's composition", "250 to 450 °C": "self-limited growth, off the film's composition; a dose converts or removes nearly all of the main solid within reach, so the amounts may depend on that assumed depth", "475 to 650 °C": "self-limited growth; a dose converts or removes nearly all of the main solid within reach, so the amounts may depend on that assumed depth"}, "°C": [100, 150, 200, 250, 300, 350, 400], "Ni in a cycle": [0, 0.015, 0.56, 3.2, 5.1, 6.6, 7.5], "Si in a cycle": [0, 0, 0.22, 1.6, 2.5, 3.4, 4.5], "Ni from the precursor alone": [0, -0.022, -0.045, -0.03, 0, 0, 0], "still_changing_in_the_last_cycle": "175 °C", "at_150_°C_where_the_cycles_give_no_growth": {"left_on_each_nm2": {"NiCl*": 4.7, "SiCl3*": 3.2}, "most_limiting_step": "SiH3N(CH3)2* → SiH2N(CH3)2* + H*, in the dose and purge of SiH3N(CH3)2. Its barrier on the bare face is 0.12 eV. Made ten times faster both ways, it raises the growth a few cycles later from 0.015 to 0.084, the most of 16 tried that pile up no residue. Over the last 20 of 200 more cycles the mean growth is 0.13 with that haste, and 0.02 without."}}, "rev-vdW-DF2, if every adsorbate crowds every other": {"50 to 150 °C": "no growth of NiSi, with solid NiCl2 favoured", "175 °C": "no growth of NiSi", "200 to 300 °C": "unlimited growth, off the film's composition, with solid NiCl2 favoured", "325 to 475 °C": "unlimited growth, off the film's composition", "500 to 650 °C": "unlimited growth, off the film's composition; a dose converts or removes nearly all of the main solid within reach, so the amounts may depend on that assumed depth"}, "rev-vdW-DF2, if a metal atom can join or leave the film with one halogen, as at a kink": {"50 to 75 °C": "no growth of NiSi, with solid NiCl2 favoured", "100 °C": "self-limited growth, off the film's composition, with solid NiCl2 favoured", "125 to 150 °C": "self-limited growth, off the film's composition, with solid C favoured", "175 to 650 °C": "unlimited growth, off the film's composition, with solid C favoured; a dose converts or removes nearly all of the main solid within reach, so the amounts may depend on that assumed depth"}}, "one_simulated_cycle": {"about": "Cycle 100 of rev-vdW-DF2's simulation at 175 °C, on each nm². Only the largest amounts are given.", "doses": [{"dose": "NiCl2", "gases_given_off_less_taken_up": {"[NiCl2]2(g)": -9.3, "SiCl2(g)": 6.4, "HCl(g)": 3.5, "SiCl4(g)": 2.5, "NiCl2(g)": -1.3, "CH3NCH2(g)": 1.2, "HCN(g)": 0.43}, "left_after_its_purge": {"SiCl3*": 3.2, "Ni*": 2.6, "CH2NC*": 2.4, "NiCl2*": 1.2, "Cl*": 0.77, "CH2*": 0.67}, "change_in_solids": {"Ni2Si(s)": 10, "NiSi2(s)": -5.0}}, {"dose": "SiH3N(CH3)2", "gases_given_off_less_taken_up": {"H2(g)": 110, "SiH3N(CH3)2(g)": -55, "CH3NCH2(g)": 50, "SiCl2(g)": 6.2, "HN(CH3)2(g)": 3.3, "HCl(g)": 0.2, "CH2NH(g)": 0.084}, "left_after_its_purge": {"Si*": 13, "H*": 2.6, "CH2NCH2*": 1.3, "CH2NC*": 0.85}, "change_in_solids": {"NiSi2(s)": 25, "Ni2Si(s)": -10}}]}, "simulated_window_up_to_400_°C": {"rev-vdW-DF2": "none", "r²SCAN+rVV10": "none", "optB88-vdW": "none", "RPBE": "none", "agreement": "No functional has one.", "rev-vdW-DF2, if every adsorbate crowds every other": "none", "rev-vdW-DF2, if a metal atom can join or leave the film with one halogen, as at a kink": "none", "self-limited growth, without the window's other conditions": {"rev-vdW-DF2": "100 to 225 °C", "r²SCAN+rVV10": "150 to 400 °C", "optB88-vdW": "100 to 200 and 250 °C", "RPBE": "175 to 400 °C"}}}